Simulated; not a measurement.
{"material": "amorphous P₁₀As₅Te₅₀S₃₅", "nominal_atomic_percent": {"As": 5.0, "P": 10.0, "S": 35.0, "Te": 50.0}, "how_its_cells_were_made": "A learned potential (a NEP) cooled 6 melts of about 100 atoms (starting temperature 1200 K) at 0.7 K/ps, under 0.3 GPa, and another, PET-MAD, annealed them. VASP, in r²SCAN+rVV10 without spin, then relaxed each glass's atoms and volume at 0 K. The melts were cooled under a load, which was chosen to bring six trial glasses near their measured densities. So fast a quench leaves more disorder than a real glass has, and the composition may really crystallise or unmix.", "cell": "Number 6 of 6. One cell's values scatter about the glass's.", "atoms_in_the_cell": {"As": 5, "P": 11, "S": 36, "Te": 52}, "structure": {"method": "A learned potential's quench, last relaxed in r²SCAN+rVV10 by our DFT code.", "cubic_cell_side_angstrom": 14.828, "positions_angstrom": {"As": [[14.18, 12.72, 2.52], [1.74, 10.56, 2.75], [10.51, 1.57, 0.39], [1.35, 7.48, 10.33], [5.68, 2.63, 11.75]], "P": [[7.8, 0.32, 12.66], [9.76, 13.28, 10.69], [13.19, 14.24, 14.66], [2.26, 3.95, 0.54], [9.23, 9.34, 7.16], [1.37, 4.78, 12.82], [6.79, 13.16, 12.33], [3.72, 14.75, 11.93], [10.83, 7.48, 8.8], [13.41, 0.15, 5.63], [14.15, 8.91, 4.53]], "S": [[13.46, 12.96, 5.85], [2.35, 9.26, 11.3], [14.57, 7.39, 3.09], [3.33, 4.62, 13.65], [7.82, 10.38, 8.05], [9.72, 14.63, 9.18], [1.43, 12.69, 3.49], [9.52, 9.64, 5.18], [9.09, 7.25, 7.56], [3.17, 2.28, 1.25], [7.41, 1.35, 10.86], [6.55, 12.25, 14.05], [7.95, 12.11, 10.9], [9.74, 14.36, 12.51], [5.08, 13.27, 11.11], [11.53, 0.66, 6.41], [6.77, 3.61, 13.47], [12.8, 1.44, 0.23], [3.12, 0.85, 10.3], [14.44, 10.59, 1.8], [10.21, 1.54, 2.65], [2.35, 13.91, 13.11], [11.85, 12.95, 0.5], [11.11, 9.49, 8.13], [13.67, 7.98, 6.38], [0.47, 3.5, 14.25], [11.21, 11.97, 10.56], [1.39, 9.35, 4.76], [1.43, 3.92, 10.99], [0.26, 0.57, 6.84], [4.86, 1.08, 13.26], [13.29, 13.84, 12.62], [13.5, 0.96, 3.81], [0.6, 6.61, 12.87], [0.22, 13.92, 0.69], [1.94, 5.42, 1.79]], "Te": [[7.86, 0.99, 2.31], [6.16, 13.9, 8.07], [3.15, 8.53, 0.3], [8.33, 12.25, 5.26], [1.4, 12.48, 9.66], [2.85, 11.13, 14.13], [5.62, 9.45, 1.24], [2.35, 12.88, 7.09], [1.2, 1.62, 2.76], [10.56, 4.17, 14.71], [0.09, 5.97, 7.0], [4.41, 0.09, 4.39], [9.71, 12.81, 2.95], [1.29, 3.88, 4.35], [9.36, 10.62, 13.99], [8.08, 3.88, 6.18], [11.56, 7.27, 12.89], [12.77, 4.12, 6.83], [11.93, 4.62, 2.77], [11.69, 13.46, 7.9], [7.91, 5.62, 12.34], [4.01, 5.16, 7.06], [4.98, 10.94, 3.45], [6.43, 3.26, 3.23], [0.13, 10.47, 8.29], [11.0, 5.46, 5.24], [5.67, 2.89, 7.22], [13.69, 8.97, 10.2], [6.87, 5.51, 1.65], [8.18, 7.06, 3.43], [9.61, 8.0, 11.06], [5.16, 7.68, 9.12], [12.52, 7.14, 1.85], [1.48, 2.74, 6.92], [0.63, 10.38, 12.61], [3.45, 5.54, 10.37], [12.91, 4.15, 11.23], [2.57, 8.53, 8.01], [5.55, 7.37, 13.21], [9.47, 4.17, 8.7], [4.2, 5.99, 4.42], [13.19, 1.81, 9.8], [5.98, 9.24, 11.29], [8.98, 10.32, 1.83], [6.05, 7.96, 5.05], [7.0, 4.85, 9.79], [10.41, 3.34, 12.04], [12.01, 9.82, 13.9], [4.78, 11.63, 7.42], [4.97, 13.51, 2.15], [0.07, 0.52, 11.52], [7.02, 14.8, 5.56]]}}, "density": {"method": "The volume that VASP's r²SCAN+rVV10 gave after the learned potential's quench.", "known_error": "It was about 4% under the measured density in 32 chalcogenide glasses and films.", "g_per_cm3": 4.33}, "thermal_conductivity": {"method": "Calculated by the harmonic theory of Allen and Feldman, in r²SCAN+rVV10 without spin, by our plane-wave PAW DFT code. That relaxed the cell's atoms again at its volume, to 0.003 eV/Å, and found its force constants by perturbation theory, at 300 eV and Γ. They were interpolated to 4×4×4 wavevectors. The long-ranged forces of the Born charges are left out in this cell, where the filled and empty levels at that k-point, which may be a defect's, lie within 0.5 eV, and the levels there are smeared by 0.05 eV. A mode's diffusivity sums its couplings to the others by the heat flux, and we gave that sum's delta function a Gaussian's standard deviation of 0.39 meV, which is four spacings of the lower half of the modes. The modes have Bose–Einstein statistics, and the structure is frozen at every temperature. Anharmonicity, the long free paths of sound waves, any electrons' heat and a film's interfaces are left out.", "known_error": "It usually reads low, and it failed its check on changes. For about 35 chalcogenide glasses and films at room temperature, it gave a median of about 0.75 of the measured value, and 0.6 to 1.15 for eight in ten. Most bulk selenides read about 0.7, as did Ge₂Sb₂Te₅, the best-measured film, while one laboratory's films and two Te-rich glasses mostly read high. It followed the changes among bulk Ge–Ga–Se glasses, but among like tellurides it did worse than assuming none. Other temperatures are unchecked, and many such glasses soften or crystallise below 600 K.", "cautions": ["Some of these results are doubtful; see the notes after them."], "at_300_k_w_per_m_k": 0.128, "along_x_y_and_z_at_300_k_w_per_m_k": [0.126, 0.125, 0.133], "by_temperature_w_per_m_k": {"100 K": 0.119, "150 K": 0.124, "200 K": 0.126, "250 K": 0.127, "300 K": 0.128, "400 K": 0.128, "500 K": 0.129, "600 K": 0.129}, "notes_on_the_results": {"cautions": ["In this cell, some interpolated modes away from Γ are imaginary, and are left out."]}}, "run_times": ["r²SCAN+rVV10 relaxation, perturbation theory and Allen–Feldman sums in our DFT code (104 atoms): 846 s on 16 vCPUs (AMD EPYC)."]}